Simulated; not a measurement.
{"formula": "BaPtSb", "space_group": "P-6m2", "property": "electric field gradients and quadrupole couplings", "method": {"name": "r²SCAN+rVV10", "program": "dft", "known_error": "In our tests on 74 crystals, 83 quadrupole couplings of various elements lay typically 10% from the measured ones, and within 25% four times in five, though small ones can be far off."}, "notes": ["The gradients are for atoms at rest. Vzz is the tensor's principal value of largest size. A coupling is the size of eQVzz/h, for the isotope's tabulated quadrupole moment Q (Stone, IAEA, INDC(NDS)-0833, 2021).", "Spin–orbit coupling is left out, which can move the gradients at and beside Pt and Sb. In our tests it moved some heavy elements' by next to nothing, and Bi's in Bi₂Se₃ by over half."], "caution": "Some of these results are doubtful; see the notes after them.", "structure": {"cell": {"a": 4.554, "c": 4.896}, "sites": [["Ba", "1a", 0, 0, 0], ["Pt", "1d", "1/3", "2/3", 0.5], ["Sb", "1f", "2/3", "1/3", 0.5]], "relaxed_in": "r²SCAN+rVV10", "starting_structure": "a calculated one from the Materials Project"}, "values": {"sites": {"Ba": {"Vzz_1e21_V_per_m2": -6.85, "asymmetry": 0.0, "isotope": "137Ba", "quadrupole_coupling_size_MHz": 39.1, "highest_NQR_line_MHz": 19.5}, "Pt": {"Vzz_1e21_V_per_m2": null}, "Sb": {"Vzz_1e21_V_per_m2": -14.0, "asymmetry": 0.0, "Vzz_axis": "along c", "isotope": "121Sb", "quadrupole_coupling_size_MHz": 184, "highest_NQR_line_MHz": 55.3}}}, "ground_state": {"method": "r²SCAN+rVV10", "program": "dft", "energy_above_hull_meV_per_atom": 0, "magnetic_order": "none"}, "notes_on_the_results": {"notes": ["In 10²¹ V/m², Vzz comes out as +21.2 (asymmetry 0.00) at Pt. That isn't given as a value, since it's what is left of large parts that cancel, on which our codes have disagreed.", "By Löwdin's projections, Sb's p orbital along the axis of Vzz holds 1.33 electrons, and the two across it 1.14 each on average. These counts move charge from anions to cations, so they compare only between sites with like neighbours, and to about 0.03 electron. So small an imbalance says little about the gradient.", "At Ba, a coarser mesh of k-points may change the gradient by up to a quarter, or by 0.04 × 10²¹ V/m² where it is small.", "The remaining notes are on the crystal's structure and ground state.", "Only estimates put some other structures of this formula higher, so one may still be lower. They rest partly on a stored DFT result in the DFT code's r²SCAN, shifted by a fit to the scale of the DFT code's r²SCAN+rVV10, and partly on a structure that a learned potential relaxed, and DFT didn't."]}, "run_times": {"this_property": ["r²SCAN+rVV10 single point with electric field gradients (3 atoms, 14,375 k-points): 41 s on 16 vCPUs (Intel Xeon).", "r²SCAN+rVV10 single point with electric field gradients (3 atoms, 5,508 k-points): 37 s on 4 vCPUs (Intel Xeon).", "r²SCAN+rVV10 single point (3 atoms, 3,150 k-points): 31 s on 4 vCPUs (Intel Xeon).", "Together these used 15 vCPU-minutes."]}}